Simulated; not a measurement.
{"formula": "CaYAgSe3", "space_group": "P2_1/m", "property": "Seebeck coefficient against doping and temperature", "of": {"carriers": "holes"}, "method": {"name": "Boltzmann equation at a constant relaxation time, on HSE06's bands with spin–orbit coupling, as our own script fitted them to its levels and r²SCAN's", "program": "The DFT code and BoltzTraP2 26.3.1", "known_error": "In our only tests with gaps over 1 eV in r²SCAN, on three oxides and TiCoSb, whose gaps reach 2.2 eV, it fell short of all 14 measured coefficients, typically by a third. Our checks add no k-points between the lines that a note describes, so a value can occasionally be off by several times what they show, above all where many bands cross near an edge, as in a supercell."}, "notes": ["Each mass is that of one parabolic band with as many holes and the same conductivity or Seebeck coefficient.", "While one sign of carrier conducts, the coefficient depends on how the relaxation time changes with energy, and not on its length. The second set of values has scattering in proportion to the density of states, which in doped crystals missed measurements by more, nearly always falling short, and sometimes had the wrong sign.", "The highest power factor is sought among the dopings of 10¹⁷ to 10²¹ per cm³ that give the coefficient the carriers' own sign, and leave the Fermi level within 0.5 eV of the gap.", "Doping only moves the Fermi level in the static crystal's bands, which is crude at 10²¹ per cm³. Phonon drag and polarons are left out, and whether the crystal can be so doped or so heated isn't calculated.", "The remaining notes are on the crystal's structure and ground state.", "r²SCAN+rVV10 puts Cu's and Ag's filled d levels too high, so such a compound's gap is typically 0.6 to 1.1 eV too narrow, and can close."], "caution": "Some of these results are doubtful; see the notes after them.", "structure": {"cell": {"a": 8.115, "b": 4.059, "c": 9.175, "beta": 103.33}, "sites": [["Ag", "2e", 0.0929, 0.25, 0.0829], ["Ca", "2e", 0.1997, 0.25, 0.7479], ["Y", "2e", 0.6772, 0.25, 0.6696], ["Se", "2e", 0.0844, 0.25, 0.3666], ["Se", "2e", 0.5744, 0.25, 0.3464], ["Se", "2e", 0.7276, 0.25, 0.9904]], "relaxed_in": "r²SCAN+rVV10", "starting_structure": "a calculated one from the Alexandria database"}, "values": {"net_doping_per_cm3": [1e+18, 1e+19, 1e+20, 1e+21], "seebeck_coefficient_microvolt_per_K": {"300 K": [518, 323, 145, 18], "600 K": [602, 404, 211, 48], "900 K": [646, 448, 252, 82]}, "seebeck_coefficient_with_scattering_by_density_of_states_microvolt_per_K": {"300 K": [455, 262, 102, 13], "600 K": [555, 358, 172, 25], "900 K": [605, 408, 214, 42]}, "seebeck_coefficient_by_axis_microvolt_per_K": {"best conducting": {"300 K": [522, 326, 149, 16], "600 K": [606, 408, 214, 40], "900 K": [645, 447, 250, 68]}, "second": {"300 K": [508, 312, 132, 14], "600 K": [580, 382, 187, 94], "900 K": [631, 434, 240, 143]}, "third": {"300 K": [479, 283, 106, 86], "600 K": [592, 396, 217, 134], "900 K": [710, 513, 329, 172]}}, "conductivity_over_relaxation_time_1e18_per_ohm_m_s": {"300 K": [0.04, 0.4, 3.7, 22], "600 K": [0.034, 0.33, 3.2, 21], "900 K": [0.029, 0.29, 2.8, 20]}, "conductivity_over_relaxation_time_by_axis_1e18_per_ohm_m_s": {"best conducting": {"300 K": [0.1, 0.99, 9.3, 60], "600 K": [0.086, 0.85, 8.2, 55], "900 K": [0.074, 0.74, 7.2, 50]}, "second": {"300 K": [0.017, 0.17, 1.5, 4.2], "600 K": [0.013, 0.12, 1.1, 5.4], "900 K": [0.0098, 0.097, 0.91, 6.4]}, "third": {"300 K": [0.0041, 0.039, 0.28, 1.5], "600 K": [0.0026, 0.026, 0.23, 2.3], "900 K": [0.0025, 0.025, 0.25, 3.0]}}, "undoped_seebeck_coefficient_microvolt_per_K": {"900 K": -326}, "undoped_seebeck_coefficient_with_scattering_by_density_of_states_microvolt_per_K": {"900 K": -713}, "undoped_seebeck_coefficient_by_axis_microvolt_per_K": {"best conducting": {"900 K": -28}, "second": {"900 K": -792}, "third": {"900 K": -492}}, "undoped_conductivity_over_relaxation_time_1e18_per_ohm_m_s": {"900 K": 0.00054}, "undoped_conductivity_over_relaxation_time_by_axis_1e18_per_ohm_m_s": {"best conducting": {"900 K": 0.00096}, "second": {"900 K": 0.00059}, "third": {"900 K": 7.6e-05}}, "undoped_carriers_of_each_sign_per_cm3": {"900 K": 6000000000000000.0}, "fermi_level_below_the_valence_band_top_eV": {"300 K": [-0.09, -0.03, 0.05, 0.26], "600 K": [-0.24, -0.12, 0.01, 0.26], "900 K": [-0.41, -0.23, -0.04, 0.24]}, "conductivity_mass_in_electron_masses": {"300 K": [0.7, 0.71, 0.77, 1.3], "600 K": [0.84, 0.84, 0.88, 1.3], "900 K": [0.98, 0.98, 1.0, 1.4]}, "seebeck_mass_in_electron_masses": {"300 K": [1.2, 1.2, 1.3, 0.59], "600 K": [1.2, 1.2, 1.1, 0.81], "900 K": [1.1, 1.1, 1.1, 0.95]}, "highest_power_factor_over_relaxation_time_1e10_W_per_m_K2_s": {"300 K": 7.8, "600 K": 15, "900 K": 20}, "doping_at_that_power_factor_per_cm3": {"300 K": 9e+19, "600 K": 2e+20, "900 K": 3e+20}, "seebeck_coefficient_at_that_power_factor_microvolt_per_K": {"300 K": 151, "600 K": 171, "900 K": 176}, "gap_of_these_bands_eV": 1.52}, "ground_state": {"method": "r²SCAN+rVV10", "program": "dft", "energy_above_hull_meV_per_atom": 36, "magnetic_order": "none"}, "notes_on_the_results": {"notes": ["The bands are r²SCAN's, corrected by a fit to HSE06's own levels at 38 k-points. Near the edges the fit misses a point that is left out of it by about 2 meV, on average.", "The bands have a gap of 1.52 eV, against a gap of 1.07 eV in r²SCAN with spin–orbit coupling.", "Within 0.3 eV of their top, the valence bands have maxima at Γ (one valley).", "The sums count the calculated bands' states within 1.2 eV of the band edges, with BoltzTraP2's limit on the Fermi function's argument (fd._FD_XMAX) set to 60. For the second set, our script finds the mean squared velocity at each energy in bins of 0.005 meV, on up to eight randomly shifted k-meshes.", "BoltzTraP2 interpolated the bands from 450 k-points that symmetry leaves distinct, and misses further points near the edges by about 1 meV. The crystal's lattice planes lie up to 8.9 Å apart, so each k-point near a band edge was put on a line of 12 across the zone, at right angles to those planes. As a check, the sums were repeated with lines of half as many, and with a Fourier series that is smoother from one line to the next, each time with other random shifts. That changes the given tables of Seebeck coefficients and conductivities by 1% or less, with a coefficient's size taken as at least 86 μV/K and at most 500.", "The undoped values hang on the gap, and the coefficient above all on the assumption that electrons and holes have the same relaxation time. At 900 K they hold only for a perfect crystal, since a real one's defects can outnumber so few carriers. At 300 and 600 K so few carriers cross the gap that they aren't given.", "The values without an axis are for grains of all orientations side by side. In so low a symmetry the axes are the conductivity's principal ones, which are found anew at each doping and temperature. It can conduct under 5% as well along the third as it does at best, so the coefficient there is of little use."]}, "run_times": {"this_property": ["r²SCAN single point, 2 runs (12 atoms): 13 s (36 k-points) and 27 s (144 k-points) on 4 vCPUs (AMD EPYC).", "r²SCAN single point with band energies (12 atoms, 36 k-points, bands at 93 k-points): 13 s on 16 vCPUs (AMD EPYC).", "r²SCAN single point with band energies (12 atoms, 36 k-points, bands at 22 k-points): 15 s on 4 vCPUs (AMD EPYC).", "r²SCAN+SOC single point with band energies, 6 runs (12 atoms, 36 k-points): from 18 s (bands at 8 k-points) to 1.8 min (bands at 83 k-points) on 16 vCPUs, summing to 6.0 min.", "Gaussian-process model of a hybrid's correction to the bands, 3 runs: 1 to 2 s each on 4 vCPUs (AMD EPYC), summing to 4 s.", "HSE06+SOC single point with band energies, 3 runs (12 atoms, 12 k-points, light settings): from 1.7 min (bands at 12 k-points) to 4.3 min (bands at 9 k-points) on 16 vCPUs, summing to 9.5 min.", "r²SCAN+SOC single point with band energies, 3 runs (12 atoms, 36 k-points): from 64 s (bands at 63 k-points) to 88 s (bands at 64 k-points) on 16 vCPUs (Intel Xeon), summing to 3.7 min.", "BoltzTraP2, band interpolation and Boltzmann transport, 3 runs (12 atoms, 9 bands): from 9 s to 11 s (both of those: 450 irreducible k-points) on 4 vCPUs (AMD EPYC), summing to 31 s.", "BoltzTraP2, band interpolation and search for valleys (12 atoms, 9 bands, 265 irreducible k-points): 4 s on 4 vCPUs (AMD EPYC).", "Together these used 5.3 vCPU-hours."]}}